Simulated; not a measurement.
{"formula": "Na2BeF4", "space_group": "Pnma", "property": "elastic stiffness", "method": {"name": "r²SCAN, from the stresses under strains of about 1% with the atoms relaxed, at 0 K", "program": "dft", "known_error": "In our tests of r²SCAN on semiconductors and insulators without moments, the bulk modulus was typically 6% from the measured one (167 crystals), and the shear modulus 4%, mostly too high (57)."}, "notes": ["The constants are the independent ones, in Voigt's notation, with x along a and y in the plane of a and b.", "The first three moduli are a polycrystal's, as Hill's means of Reuss's and Voigt's bounds, and they give the sound speeds and the Debye temperature. The hydrostatic bulk modulus is a single crystal's, in the limit of zero pressure. The minimum conductivity is Cahill's estimate of what vibrations alone would carry in the same solid fully disordered, at high temperature, and isn't the crystal's.", "An elastically stable crystal can still have unstable vibrations.", "The remaining notes are on the crystal's structure and ground state.", "The gap of a halide in r²SCAN is typically 25 to 35% too narrow, by our tests."], "structure": {"cell": {"a": 10.848, "b": 6.509, "c": 4.863}, "sites": [["Na", "4a", 0, 0, 0], ["Na", "4c", 0.2213, 0.25, 0.4874], ["Be", "4c", 0.4041, 0.25, 0.9258], ["F", "4c", 0.038, 0.25, 0.696], ["F", "4c", 0.4063, 0.25, 0.2426], ["F", "8d", 0.1611, 0.5576, 0.3024]], "relaxed_in": "r²SCAN", "starting_structure": "a calculated one from the Materials Project"}, "values": {"bulk_modulus_GPa": 42.8, "shear_modulus_GPa": 22.5, "young_modulus_GPa": 57.6, "poisson_ratio": 0.28, "elastically_stable": true, "elastic_constants_GPa": {"C11": 54.2, "C12": 29.6, "C13": 31.1, "C22": 70.0, "C23": 32.0, "C33": 82.8, "C44": 29.8, "C55": 27.8, "C66": 20.5}, "density_g_per_cm3": 2.53, "hydrostatic_bulk_modulus_GPa": 42.1, "bulk_modulus_bounds_GPa": [42.1, 43.6], "shear_modulus_bounds_GPa": [21.9, 23.2], "universal_anisotropy_index": 0.35, "bulk_over_shear_modulus": 1.9, "young_moduli_along_x_y_z_GPa": [37.2, 50.4, 60.8], "linear_compressibilities_along_x_y_z_per_TPa": [11.8, 7.06, 4.93], "longitudinal_sound_speed_km_per_s": 5.36, "transverse_sound_speed_km_per_s": 2.98, "mean_sound_speed_km_per_s": 3.32, "debye_temperature_K": 429, "minimum_lattice_thermal_conductivity_W_per_m_K": 1.2}, "measured": ["Measured: density 2.47 g/cm³."], "ground_state": {"method": "r²SCAN", "program": "dft", "energy_above_hull_meV_per_atom": 0, "magnetic_order": "none"}, "run_times": {"this_property": ["r²SCAN relaxation in a fixed cell for the elastic constants, 7 runs (28 atoms, 60 k-points): from 12 s (1 step) to 74 s (4 steps) on 4 vCPUs (Intel Xeon), summing to 4.4 min."]}}